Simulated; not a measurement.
{"formula": "Y6CrGe2S14", "space_group": "P1", "property": "electric field gradients and quadrupole couplings", "method": {"name": "r²SCAN", "program": "dft", "known_error": "In our tests on 74 crystals, none a known magnet or with a U, 83 quadrupole couplings lay typically 10% from the measured ones, but small ones can be far off, and in four salts with nearly degenerate d orbitals Fe's Mössbauer splittings were mostly 1.6 to 3 times too large."}, "notes": ["The gradients are for atoms at rest. Vzz is the tensor's principal value of largest size. A coupling is the size of eQVzz/h, for the isotope's tabulated quadrupole moment Q (Stone, IAEA, INDC(NDS)-0833, 2021). A site's number counts its element's sites in the structure's order.", "The gradients are those of the magnetic state, whose order, uneven filling of the orbitals or slight distortion can give a site a gradient or an asymmetry that the structure's symmetry forbids. Where it makes a site's atoms differ, the largest is given. An NQR line leaves out the hyperfine field of that order, which would split it.", "The remaining notes are on the crystal's structure and ground state.", "r²SCAN can choose the wrong magnetic order, or give one to a crystal that really has none."], "caution": "Some of these results are doubtful; see the notes after them.", "values": {"sites": {"Y1": {"Vzz_1e21_V_per_m2": -5.91, "asymmetry": 0.49}, "Y2": {"Vzz_1e21_V_per_m2": -5.67, "asymmetry": 0.37}, "Y3": {"Vzz_1e21_V_per_m2": -5.02, "asymmetry": 0.97}, "Y4": {"Vzz_1e21_V_per_m2": -6.12, "asymmetry": 0.37}, "Y5": {"Vzz_1e21_V_per_m2": -6.64, "asymmetry": 0.45}, "Y6": {"Vzz_1e21_V_per_m2": -6.79, "asymmetry": 0.54}, "Cr": {"Vzz_1e21_V_per_m2": -6.13, "asymmetry": 0.16, "isotope": "53Cr", "quadrupole_coupling_size_MHz": 22.2, "highest_NQR_line_MHz": 11.2}, "Ge1": {"Vzz_1e21_V_per_m2": -1.3, "asymmetry": 0.25, "isotope": "73Ge", "quadrupole_coupling_size_MHz": 6.18, "highest_NQR_line_MHz": 1.02}, "Ge2": {"Vzz_1e21_V_per_m2": -1.67, "asymmetry": 0.57, "isotope": "73Ge", "quadrupole_coupling_size_MHz": 7.92, "highest_NQR_line_MHz": 1.28}, "S1": {"Vzz_1e21_V_per_m2": -2.26, "asymmetry": 0.9, "Vzz_axis": "at 65° to its shortest bond (to Cr)", "isotope": "33S", "quadrupole_coupling_size_MHz": 3.78, "highest_NQR_line_MHz": 2.13}, "S2": {"Vzz_1e21_V_per_m2": 2.73, "asymmetry": 0.55, "Vzz_axis": "towards a neighbouring Cr", "isotope": "33S", "quadrupole_coupling_size_MHz": 4.57, "highest_NQR_line_MHz": 2.4}, "S3": {"Vzz_1e21_V_per_m2": -3.07, "asymmetry": 0.87, "Vzz_axis": "at 80° to its shortest bond (to Cr)", "isotope": "33S", "quadrupole_coupling_size_MHz": 5.15, "highest_NQR_line_MHz": 2.89}, "S4": {"Vzz_1e21_V_per_m2": 12.9, "asymmetry": 0.08, "Vzz_axis": "towards a neighbouring Ge", "isotope": "33S", "quadrupole_coupling_size_MHz": 21.7, "highest_NQR_line_MHz": 10.8}, "S5": {"Vzz_1e21_V_per_m2": 13.2, "asymmetry": 0.09, "Vzz_axis": "towards a neighbouring Ge", "isotope": "33S", "quadrupole_coupling_size_MHz": 22.1, "highest_NQR_line_MHz": 11.1}, "S6": {"Vzz_1e21_V_per_m2": 13.0, "asymmetry": 0.11, "Vzz_axis": "towards a neighbouring Ge", "isotope": "33S", "quadrupole_coupling_size_MHz": 21.9, "highest_NQR_line_MHz": 11.0}, "S7": {"Vzz_1e21_V_per_m2": 14.0, "asymmetry": 0.03, "Vzz_axis": "along a (towards a neighbouring Ge)", "isotope": "33S", "quadrupole_coupling_size_MHz": 23.6, "highest_NQR_line_MHz": 11.8}, "S8": {"Vzz_1e21_V_per_m2": 4.03, "asymmetry": 0.85, "Vzz_axis": "at 18° to its shortest bond (to Cr)", "isotope": "33S", "quadrupole_coupling_size_MHz": 6.77, "highest_NQR_line_MHz": 3.77}, "S9": {"Vzz_1e21_V_per_m2": 4.15, "asymmetry": 0.97, "isotope": "33S", "quadrupole_coupling_size_MHz": 6.97, "highest_NQR_line_MHz": 4.0}, "S10": {"Vzz_1e21_V_per_m2": -2.96, "asymmetry": 0.96, "Vzz_axis": "at 79° to its shortest bond (to Y)", "isotope": "33S", "quadrupole_coupling_size_MHz": 4.97, "highest_NQR_line_MHz": 2.84}, "S11": {"Vzz_1e21_V_per_m2": 13.2, "asymmetry": 0.09, "Vzz_axis": "towards a neighbouring Ge", "isotope": "33S", "quadrupole_coupling_size_MHz": 22.2, "highest_NQR_line_MHz": 11.1}, "S12": {"Vzz_1e21_V_per_m2": 13.1, "asymmetry": 0.13, "Vzz_axis": "towards a neighbouring Ge", "isotope": "33S", "quadrupole_coupling_size_MHz": 22.0, "highest_NQR_line_MHz": 11.0}, "S13": {"Vzz_1e21_V_per_m2": 12.9, "asymmetry": 0.14, "Vzz_axis": "towards a neighbouring Ge", "isotope": "33S", "quadrupole_coupling_size_MHz": 21.6, "highest_NQR_line_MHz": 10.8}, "S14": {"Vzz_1e21_V_per_m2": 13.7, "asymmetry": 0.05, "Vzz_axis": "along a (towards a neighbouring Ge)", "isotope": "33S", "quadrupole_coupling_size_MHz": 23.0, "highest_NQR_line_MHz": 11.5}}}, "structure": {"cell": {"a": 5.9, "b": 9.682, "c": 9.78, "alpha": 60.57, "beta": 89.5, "gamma": 89.98}, "sites": [["Y", "1a", 0, 0, 0], ["Y", "1a", 0.0004, 0.9202, 0.5783], ["Y", "1a", 0.0026, 0.4939, 0.0763], ["Y", "1a", 0.5039, 0.362, 0.8505], ["Y", "1a", 0.5087, 0.2763, 0.4364], ["Y", "1a", 0.5094, 0.779, 0.3577], ["Cr", "1a", 0.3128, 0.1412, 0.2108], ["Ge", "1a", 0.4225, 0.8067, 0.8828], ["Ge", "1a", 0.9317, 0.47, 0.5489], ["S", "1a", 0.0657, 0.2926, 0.9568], ["S", "1a", 0.0815, 0.2363, 0.3593], ["S", "1a", 0.0822, 0.8984, 0.3154], ["S", "1a", 0.2633, 0.7144, 0.1184], ["S", "1a", 0.2648, 0.0436, 0.7412], ["S", "1a", 0.265, 0.6601, 0.7917], ["S", "1a", 0.3034, 0.4736, 0.5462], ["S", "1a", 0.5479, 0.3837, 0.118], ["S", "1a", 0.5502, 0.0424, 0.0682], ["S", "1a", 0.5648, 0.983, 0.476], ["S", "1a", 0.7718, 0.233, 0.6918], ["S", "1a", 0.7723, 0.6196, 0.6365], ["S", "1a", 0.7761, 0.5615, 0.3134], ["S", "1a", 0.795, 0.8029, 0.8873]], "relaxed_in": "r²SCAN", "starting_structure": "a calculated one from the Alexandria database"}, "ground_state": {"method": "r²SCAN", "program": "dft", "energy_above_hull_meV_per_atom": 16, "magnetic_order": "antiferromagnetic"}, "notes_on_the_results": {"notes": ["By Löwdin's projections, S11's p orbital along the axis of Vzz holds 1.32 electrons, and the two across it 1.67 each on average; S14's p orbital along the axis of Vzz holds 1.31 electrons, and the two across it 1.70 each on average; S7's p orbital along the axis of Vzz holds 1.31 electrons, and the two across it 1.69 each on average. These counts move charge from anions to cations, so they compare only between sites with like neighbours, and to about 0.03 electron. In our tests such counts followed large changes of a gradient, but not always those of about 10%.", "Where the asymmetry is near 1, Vzz's sign and axis say little.", "The remaining notes are on the crystal's structure and ground state.", "The crystal's relaxation began in space group P3 with 23 atoms in the primitive cell, and didn't keep that symmetry.", "Without a U, the gap in r²SCAN of a compound with moments on an open d shell can be several times too narrow."]}, "run_times": {"this_property": ["r²SCAN single point with electric field gradients (46 atoms, 48 k-points, spin-polarised): 1.8 min on 16 vCPUs (AMD EPYC).", "r²SCAN single point (46 atoms, 48 k-points, spin-polarised): 2.4 min on 16 vCPUs (AMD EPYC).", "Together these used 67 vCPU-minutes."]}}